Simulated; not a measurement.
{"formula": "Cs2TlPdF6", "space_group": "Fm-3m", "property": "relaxed structure and formation energy", "method": {"name": "r²SCAN", "program": "our DFT code", "known_error": "On oxides and halides in our tests, it missed measured formation enthalpies by 0.07 eV per atom and volumes by 1% on average. Its competing phases and elements may have used any of our builds. Put on one zero, their energies agreed within 0.13 meV per atom in nine of ten, but about one magnetic run in fifty ended in another state."}, "notes": ["A learned potential took the relaxation's first steps, and DFT finished it. No distortion of lower symmetry was looked for, except any that an order of spins or orbitals brings, so the crystal may be unstable against one.", "The values with spin–orbit coupling rest on a further run, with no atom moved and the spins started along c. All the others leave it out. In our tests on six compounds, our DFT code and VASP differed by 0.01 eV per atom on average in the coupling's effect on the formation energy.", "The hull is built from a list of measured and predicted phases of these elements, in the same method. Most of those were relaxed by a learned potential and then loosely by DFT, which in a few left the potential's cell as it was.", "In our tests the cohesive energies of 22 transition metals missed by 0.4 eV per atom on average, and a compound carries its elements' errors in proportion.", "Without spin–orbit coupling, which lowers free atoms of Tl, Pb, Bi and Po, the cohesive energy is too high.", "The formation energy is relative to bcc Cs, hcp Tl, fcc Pd (ferromagnetic in r²SCAN, unlike the real metal; the moments lower that metal by about 10 meV per Pd atom) and F₂ molecules.", "Our list of phases has no other structure of this formula, so none was compared.", "The relaxed crystal is itself among the listed phases, one from the Materials Project.", "Without a U, r²SCAN can turn an insulating oxide or halide with moments into a metal.", "r²SCAN can give a metal moments that are too large, or that the real one lacks, and can choose the wrong order."], "caution": "Some of these results are doubtful; see the notes after them.", "structure": {"cell": {"a": 9.236}, "sites": [["Cs", "8c", 0.25, 0.25, 0.25], ["Tl", "4a", 0, 0, 0], ["Pd", "4b", 0.5, 0.5, 0.5], ["F", "24e", 0.2778, 0, 0]], "relaxed_in": "r²SCAN", "before_relaxation": {"source": "a calculated one from the Materials Project", "space_group": "Fm-3m", "cell": {"a": 9.363}, "sites": [["Cs", "8c", 0.25, 0.25, 0.25], ["Tl", "4a", 0, 0, 0], ["Pd", "4b", 0.5, 0.5, 0.5], ["F", "24e", 0.2757, 0, 0]]}}, "values": {"formation_energy_eV_per_atom": -2.264, "energy_above_hull_meV_per_atom": 29, "cohesive_energy_eV_per_atom": 3.55, "band_gap_eV": 0.0, "states_at_fermi_level_per_eV_per_atom": 0.15, "unenhanced_sommerfeld_coefficient_mJ_per_K2_per_mol_of_atoms": 0.36, "density_g_per_cm3": 5.82, "volume_Å3_per_atom": 19.69, "magnetic_order": "ferromagnetic", "kind_of_order_is_decided_in_this_method": true, "net_moment_μB_per_formula_unit": 1.0, "formation_energy_with_spin_orbit_eV_per_atom": -2.248, "band_gap_with_spin_orbit_eV": 0.0, "states_at_fermi_level_with_spin_orbit_per_eV_per_atom": 0.16, "dimensions_of_bonding": 3, "is_polar": false, "nearest_neighbours_Å": {"Pd–F": 2.05, "Tl–F": 2.57, "Cs–F": 3.28}, "neighbours": {"Cs": "12 F at 3.28 Å [CsF₁₂ cuboctahedron]", "Tl": "6 F at 2.57 Å [TlF₆ octahedron]", "Pd": "6 F at 2.05 Å [PdF₆ octahedron]", "F": "1 Pd at 2.05 Å, 1 Tl at 2.57 Å (Pd–F–Tl 180°) and 4 Cs at 3.28 Å"}, "shortest_distances_of_other_pairs_Å": {"Cs–Tl": 4.0, "Cs–Pd": 4.0}, "lowest_mixture_of_other_formulas": [{"formula": "Cs2TlF5", "space_group": "C2/m", "share_of_atoms": 0.5, "formation_energy_eV_per_atom": -2.58, "structure_is_by_analogy": true}, {"formula": "CsPdF3", "space_group": "Pm-3m", "share_of_atoms": 0.375, "formation_energy_eV_per_atom": -2.141, "structure_is_from": "the Materials Project"}, {"formula": "Tl3F5", "space_group": "Pnma", "share_of_atoms": 0.1, "formation_energy_eV_per_atom": -2.007, "structure_is_from": "Alexandria"}, {"formula": "Pd", "share_of_atoms": 0.025}], "energy_above_that_mixture_meV_per_atom": 29}, "notes_on_the_results": {"notes": ["The states at the Fermi level are averaged over about 0.1 eV. Its bands overlap so little that this average may be what gives it most of them, so they and the Sommerfeld coefficient are only rough.", "Through its 6 F, Tl shares corners with 6 Pd. Through its 6 F, Pd shares corners with 6 Tl. That count leaves out Cs.", "A distortion to a lower symmetry strains the crystal by up to 1.4% and shifts atoms by up to 0.05 Å, which is averaged out in the structure that is given. Before that averaging, Pd has 6 F (2 at 1.97 and 4 at 2.09 Å).", "It has no gap, as the valence and conduction bands overlap, by at least 0.13 eV.", "With spin–orbit coupling it has no gap, as the valence and conduction bands, of both spins together, overlap by at least 0.13 eV. Without it there is none, as they overlap by at least 0.13 eV. The two overlaps come from different k-points, so a change in them needn't all be the coupling's."]}, "run_times": {"relaxation_and_ground_state": ["The learned potential PET-MAD, first guess at the structure, which DFT may not use (10 atoms): 9 s on 4 vCPUs (AMD EPYC).", "Our DFT code, r²SCAN single point, 14 runs: from 7 s (10 atoms, 5×5×5 k-mesh, light settings) to 30 s (20 atoms, 64 k-points, spin-polarised, light settings) on 4 vCPUs (Intel Xeon), summing to 3.5 min.", "Our DFT code, r²SCAN single point, 4 runs (spin-polarised): from 5 s (10 atoms, 8×8×8 k-mesh) to 11 s (20 atoms, 256 k-points) on 16 vCPUs (AMD EPYC), summing to 33 s.", "Our DFT code, r²SCAN relaxation, 4 runs (spin-polarised): from 9 s (10 atoms, 6×6×6 k-mesh, 5 steps) to 27 s (20 atoms, 96 k-points, 7 steps) on 16 vCPUs, summing to 75 s.", "Our DFT code, r²SCAN single point with band energies, 3 runs (10 atoms, 8×8×8 k-mesh, spin-polarised): from 17 s (bands at 350 k-points) to 18 s (bands at 106 k-points) on 16 vCPUs, summing to 52 s.", "Our DFT code, r²SCAN single point with density of states (10 atoms, 5×5×5 k-mesh, 10×10×10 k-mesh for the density of states, spin-polarised): 6 s on 16 vCPUs (AMD EPYC).", "Our DFT code, r²SCAN+SOC single point with density of states (10 atoms, 5×5×5 k-mesh, 10×10×10 k-mesh for the density of states): 15 s on 16 vCPUs (AMD EPYC).", "Our DFT code, r²SCAN+SOC single point with band energies (10 atoms, 5×5×5 k-mesh, bands at 17 k-points): 7 s on 16 vCPUs (AMD EPYC).", "Together these used 65 vCPU-minutes."]}}